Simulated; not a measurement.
{"material": "amorphous Si₀.₆Ti₀.₄O₂ on Ge", "family": "amorphous insulators on silicon, germanium and other cubic channels", "design": {"channel": "Ge", "host": "Si", "guest": "Ti", "share": 0.4, "nitrogen": 0}, "what": "one periodic stack of amorphous Si₀.₆Ti₀.₄O₂ and Ge(001), with two interfaces", "formula": "Ti18Ge88O106Si27", "method": "A stack is periodic, with two abrupt interfaces on Ge(001), and has no native oxide, interlayer, hydrogen or fixed charge. The insulator has just enough extra anions to take the electrons of the faces' cut bonds. The insulator was melted and quenched between the faces by the learned potential PET-MAD, with every mass set to 25 u, under restraints that keep the channel whole, its back bonds free of anions, the anions apart and the film unpolarised. Then r²SCAN relaxed it for up to about eight steps at one k-point, with the channel's inner planes held, and lined up the two sides by the potentials at their atoms. The insulator's edges are medians over 6 cells of the glass alone, which PET-MAD quenched and r²SCAN relaxed. They are from PBE0 with 1/ε∞ of exact exchange, in one snapshot of PET-MAD's zero-point and 300 K vibrations. The channel's edges are HSE06's at r²SCAN's lattice, with the valence edge raised as spin–orbit coupling raises r²SCAN's. The code is our DFT code, but for the channel's lattice and spin–orbit shift and the glass's ε∞, which are VASP's.", "check_against_measurements": {"summary": "This method failed its check, against internal photoemission from one group on 12 channels and photoemission from seven groups on silicon. Between channels, a change in the insulator's conduction edge over the channel's valence edge was 0.68 eV off (root mean square), where 0.5 was allowed and predicting no change gives 0.70. A change of insulator was 0.69 eV off for electrons, against 0.64, and 0.87 for holes, against 0.92. Without silica, both were about twice as far off as predicting no change. Against internal photoemission, the conduction edges of insulators other than silica lay 0.5 eV too low on silicon, on average, and 0.5 eV too high on germanium. Barriers for holes were 0.7 eV too high on average, and Al₂O₃'s and HfO₂'s on silicon 0.9 to 2.3 eV too high. Nine of the alloy channels weren't compared, SiGe among them. The channel's gap, which the barrier for electrons subtracts, is unchecked, as are the density, the permittivity and the bonds.", "properties": {}}, "caveats": ["The potential feels no long-range field, and it sets where the ions near the interface end up, and so the interface's dipole. Melting eight pairs again in r²SCAN moved their mean barriers by up to 0.7 eV, and the standard errors leave that out.", "A stack has a gap if r²SCAN gives it over 0.3 eV at its one k-point. The others are averaged in, and the mean is unsound if they are the majority.", "By our own rule, a cell is partly crystallised if its cations' strongest Bragg peak is over half a perfect crystal's. Glassy ones have 0.15 to 0.4 of it, and some lie between.", "The hybrid's gaps of these glasses can miss those of real films by about 2 eV either way. Silica's is 9.9 eV against a measured 8.9 (Afanas'ev and Stesmans, 2000)."], "this_stack": {"electron_barrier_ev": 3.17, "hole_barrier_ev": 3.276, "r2scan_gap_at_one_k_point_ev": 0.356}, "mean_of_all_stacks": {"electron_barrier_ev": 2.337, "hole_barrier_ev": 4.111, "percent_with_a_gap": 80.0}, "partly_crystallised": false, "strongest_bragg_peak_of_the_cations": 0.201, "mean_atom_of_the_channel_faces": {"bonds_to_insulator_anions": 2.0, "bonds_to_insulator_cations": 0.062, "bonds_along_the_face": 0.0, "share_with_under_four_bonds": 0.062}, "largest_force_left_ev_angstrom": 0.088, "quench_ps": 13.8, "structure_from_learned_potential": {"lattice_angstrom": [[11.361, 0.0, 0.0], [0.0, 11.361, 0.0], [0.0, 0.0, 33.377]], "sites_fractional": [["Ge", 0.9417, 0.9291, 0.4246], ["Ge", 0.2744, 0.2354, 0.4544], ["Ge", 0.0008, 0.4872, 0.4223], ["Ge", 0.2758, 0.7376, 0.4196], ["Ge", 0.4649, 0.9629, 0.4247], ["Ge", 0.7701, 0.2756, 0.4314], ["Ge", 0.5223, 0.5219, 0.4139], ["Ge", 0.7314, 0.731, 0.4221], ["Ge", 0.147, 0.3561, 0.3875], ["Ge", 0.3636, 0.1312, 0.3896], ["Ge", 0.1213, 0.866, 0.3863], ["Ge", 0.384, 0.6248, 0.3716], ["Ge", 0.6348, 0.3696, 0.3817], ["Ge", 0.885, 0.1209, 0.3896], ["Ge", 0.6235, 0.8786, 0.3827], ["Ge", 0.8783, 0.6236, 0.3815], ["Ge", 0.0023, 0.2523, 0.3431], ["Ge", 0.2451, 0.0004, 0.3437], ["Ge", 0.003, 0.7486, 0.3399], ["Ge", 0.2445, 0.494, 0.3398], ["Ge", 0.4976, 0.2451, 0.3431], ["Ge", 0.7524, 0.0086, 0.3429], ["Ge", 0.5082, 0.7581, 0.3368], ["Ge", 0.7522, 0.4993, 0.3394], ["Ge", 0.125, 0.125, 0.2978], ["Ge", 0.375, 0.375, 0.2978], ["Ge", 0.125, 0.625, 0.2978], ["Ge", 0.375, 0.875, 0.2978], ["Ge", 0.625, 0.125, 0.2978], ["Ge", 0.875, 0.375, 0.2978], ["Ge", 0.625, 0.625, 0.2978], ["Ge", 0.875, 0.875, 0.2978], ["Ge", 0.0, 0.0, 0.2553], ["Ge", 0.25, 0.25, 0.2553], ["Ge", 0.0, 0.5, 0.2553], ["Ge", 0.25, 0.75, 0.2553], ["Ge", 0.5, 0.0, 0.2553], ["Ge", 0.75, 0.25, 0.2553], ["Ge", 0.5, 0.5, 0.2553], ["Ge", 0.75, 0.75, 0.2553], ["Ge", 0.125, 0.375, 0.2127], ["Ge", 0.375, 0.125, 0.2127], ["Ge", 0.125, 0.875, 0.2127], ["Ge", 0.375, 0.625, 0.2127], ["Ge", 0.625, 0.375, 0.2127], ["Ge", 0.875, 0.125, 0.2127], ["Ge", 0.625, 0.875, 0.2127], ["Ge", 0.875, 0.625, 0.2127], ["Ge", 0.0, 0.25, 0.1702], ["Ge", 0.25, 0.0, 0.1702], ["Ge", 0.0, 0.75, 0.1702], ["Ge", 0.25, 0.5, 0.1702], ["Ge", 0.5, 0.25, 0.1702], ["Ge", 0.75, 0.0, 0.1702], ["Ge", 0.5, 0.75, 0.1702], ["Ge", 0.75, 0.5, 0.1702], ["Ge", 0.125, 0.125, 0.1276], ["Ge", 0.375, 0.375, 0.1276], ["Ge", 0.125, 0.625, 0.1276], ["Ge", 0.375, 0.875, 0.1276], ["Ge", 0.625, 0.125, 0.1276], ["Ge", 0.875, 0.375, 0.1276], ["Ge", 0.625, 0.625, 0.1276], ["Ge", 0.875, 0.875, 0.1276], ["Ge", 0.9945, 0.002, 0.0855], ["Ge", 0.257, 0.2475, 0.0858], ["Ge", 0.9989, 0.499, 0.0854], ["Ge", 0.2538, 0.7503, 0.0862], ["Ge", 0.5002, 0.0021, 0.082], ["Ge", 0.7502, 0.2534, 0.083], ["Ge", 0.5016, 0.5005, 0.082], ["Ge", 0.747, 0.7558, 0.0844], ["Ge", 0.1269, 0.3697, 0.0467], ["Ge", 0.3888, 0.1422, 0.0387], ["Ge", 0.1334, 0.8828, 0.0478], ["Ge", 0.3774, 0.6359, 0.041], ["Ge", 0.638, 0.385, 0.0372], ["Ge", 0.8659, 0.1184, 0.0409], ["Ge", 0.6287, 0.8817, 0.0382], ["Ge", 0.8749, 0.6283, 0.0449], ["Ge", 0.017, 0.2289, 0.0063], ["Ge", 0.2322, 0.0292, 0.0067], ["Ge", 0.998, 0.7655, 0.0084], ["Ge", 0.2499, 0.496, 0.006], ["Ge", 0.5412, 0.2451, 0.9916], ["Ge", 0.734, 0.0165, 0.9906], ["Ge", 0.5197, 0.7415, 0.9958], ["Ge", 0.7402, 0.5433, 0.9951], ["Ti", 0.2521, 0.2151, 0.8791], ["Si", 0.3564, 0.5807, 0.8697], ["O", 0.6991, 0.2772, 0.4773], ["O", 0.1521, 0.0148, 0.6539], ["O", 0.6246, 0.6373, 0.9778], ["O", 0.8309, 0.7336, 0.9089], ["O", 0.1323, 0.922, 0.5823], ["Si", 0.333, 0.8472, 0.9377], ["O", 0.4168, 0.987, 0.5384], ["O", 0.2828, 0.1983, 0.6277], ["O", 0.5258, 0.0214, 0.4684], ["O", 0.4274, 0.5864, 0.7423], ["Ti", 0.708, 0.669, 0.5127], ["O", 0.954, 0.2971, 0.9639], ["O", 0.7569, 0.7918, 0.7087], ["Si", 0.5661, 0.5618, 0.7479], ["Si", 0.8528, 0.5925, 0.9079], ["O", 0.7285, 0.3142, 0.6838], ["O", 0.3151, 0.8942, 0.8924], ["Ti", 0.9254, 0.292, 0.7951], ["Ti", 0.6588, 0.2753, 0.5318], ["Si", 0.2835, 0.0657, 0.6425], ["O", 0.0417, 0.6791, 0.7694], ["O", 0.4959, 0.3112, 0.6809], ["O", 0.3997, 0.3857, 0.6105], ["Si", 0.4276, 0.6495, 0.5439], ["Si", 0.3178, 0.5048, 0.4756], ["O", 0.8854, 0.928, 0.5837], ["O", 0.5921, 0.4696, 0.7842], ["O", 0.4233, 0.5175, 0.9076], ["O", 0.9585, 0.3743, 0.5293], ["Si", 0.4524, 0.0732, 0.8271], ["Si", 0.7644, 0.2466, 0.7242], ["Si", 0.0999, 0.051, 0.4919], ["O", 0.2794, 0.8579, 0.8118], ["O", 0.7874, 0.5237, 0.506], ["O", 0.1478, 0.1458, 0.4575], ["O", 0.9, 0.1336, 0.8049], ["Ti", 0.0425, 0.0623, 0.7984], ["O", 0.0037, 0.9047, 0.8047], ["Si", 0.7842, 0.8281, 0.5919], ["O", 0.209, 0.2807, 0.6976], ["O", 0.3465, 0.5519, 0.5197], ["O", 0.3731, 0.5135, 0.8281], ["O", 0.2684, 0.4336, 0.7626], ["Si", 0.0647, 0.0548, 0.8948], ["Ti", 0.1298, 0.6356, 0.9295], ["O", 0.6749, 0.9146, 0.7713], ["O", 0.3432, 0.7629, 0.5523], ["O", 0.0107, 0.9595, 0.4703], ["O", 0.3661, 0.8943, 0.7378], ["O", 0.8259, 0.5305, 0.9512], ["O", 0.1606, 0.9977, 0.7558], ["Ti", 0.6528, 0.0698, 0.7619], ["Si", 0.463, 0.0832, 0.5076], ["O", 0.4655, 0.8072, 0.9511], ["O", 0.8839, 0.3078, 0.7427], ["Ti", 0.3497, 0.3246, 0.6584], ["O", 0.2074, 0.6282, 0.7219], ["O", 0.0073, 0.5406, 0.4728], ["O", 0.789, 0.2219, 0.5567], ["O", 0.3753, 0.842, 0.4413], ["Si", 0.9078, 0.4574, 0.495], ["O", 0.0138, 0.1299, 0.5198], ["O", 0.7781, 0.7346, 0.554], ["O", 0.5235, 0.3173, 0.9441], ["O", 0.476, 0.5871, 0.5841], ["O", 0.949, 0.1325, 0.906], ["O", 0.7704, 0.1044, 0.7241], ["O", 0.3513, 0.0617, 0.6851], ["O", 0.653, 0.8775, 0.5963], ["O", 0.1502, 0.5261, 0.966], ["O", 0.429, 0.3057, 0.801], ["O", 0.0558, 0.3265, 0.8929], ["Ti", 0.0905, 0.4508, 0.8609], ["Si", 0.9681, 0.8019, 0.773], ["Si", 0.4435, 0.9716, 0.7055], ["O", 0.0165, 0.142, 0.7081], ["Ti", 0.0611, 0.9995, 0.7011], ["O", 0.3538, 0.066, 0.7916], ["O", 0.4415, 0.4659, 0.4542], ["O", 0.7905, 0.3457, 0.8224], ["O", 0.6301, 0.1271, 0.9759], ["Si", 0.323, 0.3976, 0.8056], ["O", 0.2231, 0.3469, 0.8379], ["O", 0.6077, 0.3601, 0.8606], ["O", 0.0512, 0.4604, 0.7277], ["O", 0.1186, 0.1222, 0.9885], ["O", 0.1077, 0.0834, 0.8481], ["O", 0.5678, 0.0976, 0.624], ["O", 0.2117, 0.5746, 0.879], ["Si", 0.7198, 0.7877, 0.7556], ["Ti", 0.5287, 0.9607, 0.6194], ["O", 0.2048, 0.9793, 0.5122], ["O", 0.999, 0.1517, 0.6002], ["O", 0.368, 0.427, 0.9808], ["O", 0.9566, 0.9341, 0.6606], ["O", 0.5299, 0.0576, 0.7309], ["O", 0.3452, 0.9721, 0.6107], ["O", 0.7632, 0.7653, 0.4721], ["Si", 0.0673, 0.6027, 0.7279], ["O", 0.3216, 0.4692, 0.6829], ["Si", 0.7452, 0.3906, 0.8663], ["O", 0.0195, 0.7302, 0.9558], ["O", 0.2889, 0.9514, 0.9661], ["O", 0.2534, 0.7289, 0.941], ["Si", 0.4089, 0.3988, 0.9348], ["O", 0.6283, 0.6163, 0.4357], ["O", 0.9943, 0.5664, 0.8963], ["O", 0.2415, 0.3813, 0.4724], ["O", 0.0225, 0.9237, 0.9062], ["O", 0.6177, 0.5045, 0.7071], ["O", 0.0043, 0.4316, 0.8198], ["O", 0.5477, 0.6778, 0.5179], ["O", 0.9845, 0.6597, 0.6929], ["O", 0.3684, 0.1809, 0.4916], ["O", 0.5766, 0.1297, 0.8129], ["Si", 0.5159, 0.4534, 0.5955], ["O", 0.3078, 0.3205, 0.9139], ["Ti", 0.5894, 0.3246, 0.8055], ["Ti", 0.9463, 0.2244, 0.5556], ["O", 0.7736, 0.9681, 0.9414], ["Ti", 0.2815, 0.9127, 0.5579], ["O", 0.5098, 0.8971, 0.672], ["O", 0.5638, 0.1539, 0.5313], ["O", 0.3839, 0.1446, 0.8629], ["O", 0.8354, 0.7573, 0.782], ["O", 0.4774, 0.9365, 0.8408], ["Ti", 0.0861, 0.2974, 0.7255], ["Si", 0.3074, 0.5279, 0.7261], ["O", 0.8864, 0.3838, 0.448], ["Si", 0.3692, 0.8471, 0.8502], ["O", 0.4037, 0.7119, 0.8607], ["O", 0.5797, 0.3954, 0.5558], ["O", 0.8313, 0.7549, 0.6308], ["Ti", 0.8938, 0.8621, 0.9345], ["O", 0.6145, 0.4505, 0.631], ["O", 0.1822, 0.1132, 0.914], ["O", 0.8951, 0.8722, 0.9916], ["O", 0.9764, 0.8704, 0.7294], ["O", 0.0811, 0.2317, 0.779], ["O", 0.2488, 0.6122, 0.4515], ["O", 0.6634, 0.2561, 0.7593], ["Si", 0.2881, 0.9504, 0.7735], ["Ti", 0.8906, 0.7856, 0.6799], ["O", 0.6227, 0.6861, 0.7604], ["Si", 0.6115, 0.3947, 0.6756], ["O", 0.818, 0.3202, 0.9007], ["Ti", 0.014, 0.9905, 0.6092], ["Si", 0.9413, 0.2702, 0.9167], ["O", 0.7723, 0.5294, 0.8742]]}, "structure_after_r2scan": {"lattice_angstrom": [[11.361, 0.0, 0.0], [0.0, 11.361, 0.0], [0.0, 0.0, 33.377]], "sites_fractional": [["Ge", 0.9392, 0.9203, 0.4279], ["Ge", 0.2784, 0.2292, 0.4578], ["Ge", 0.9988, 0.4888, 0.4248], ["Ge", 0.2701, 0.7357, 0.4193], ["Ge", 0.4606, 0.9577, 0.4275], ["Ge", 0.7703, 0.2748, 0.4319], ["Ge", 0.5217, 0.5208, 0.4156], ["Ge", 0.7287, 0.7299, 0.4236], ["Ge", 0.1378, 0.364, 0.3849], ["Ge", 0.3624, 0.1322, 0.3902], ["Ge", 0.1173, 0.8673, 0.3867], ["Ge", 0.3855, 0.6254, 0.3729], ["Ge", 0.6341, 0.3696, 0.3829], ["Ge", 0.8879, 0.1176, 0.393], ["Ge", 0.6229, 0.8789, 0.3831], ["Ge", 0.8769, 0.6246, 0.3817], ["Ge", 0.9979, 0.2472, 0.3437], ["Ge", 0.2444, 0.9976, 0.3443], ["Ge", 0.0035, 0.7486, 0.3398], ["Ge", 0.2479, 0.4959, 0.3396], ["Ge", 0.498, 0.2458, 0.3433], ["Ge", 0.7543, 0.0101, 0.3437], ["Ge", 0.5081, 0.7581, 0.3373], ["Ge", 0.7521, 0.498, 0.3401], ["Ge", 0.125, 0.125, 0.2978], ["Ge", 0.375, 0.375, 0.2978], ["Ge", 0.125, 0.625, 0.2978], ["Ge", 0.375, 0.875, 0.2978], ["Ge", 0.625, 0.125, 0.2978], ["Ge", 0.875, 0.375, 0.2978], ["Ge", 0.625, 0.625, 0.2978], ["Ge", 0.875, 0.875, 0.2978], ["Ge", 0.0, 0.0, 0.2553], ["Ge", 0.25, 0.25, 0.2553], ["Ge", 0.0, 0.5, 0.2553], ["Ge", 0.25, 0.75, 0.2553], ["Ge", 0.5, 0.0, 0.2553], ["Ge", 0.75, 0.25, 0.2553], ["Ge", 0.5, 0.5, 0.2553], ["Ge", 0.75, 0.75, 0.2553], ["Ge", 0.125, 0.375, 0.2127], ["Ge", 0.375, 0.125, 0.2127], ["Ge", 0.125, 0.875, 0.2127], ["Ge", 0.375, 0.625, 0.2127], ["Ge", 0.625, 0.375, 0.2127], ["Ge", 0.875, 0.125, 0.2127], ["Ge", 0.625, 0.875, 0.2127], ["Ge", 0.875, 0.625, 0.2127], ["Ge", 0.0, 0.25, 0.1702], ["Ge", 0.25, 0.0, 0.1702], ["Ge", 0.0, 0.75, 0.1702], ["Ge", 0.25, 0.5, 0.1702], ["Ge", 0.5, 0.25, 0.1702], ["Ge", 0.75, 0.0, 0.1702], ["Ge", 0.5, 0.75, 0.1702], ["Ge", 0.75, 0.5, 0.1702], ["Ge", 0.125, 0.125, 0.1276], ["Ge", 0.375, 0.375, 0.1276], ["Ge", 0.125, 0.625, 0.1276], ["Ge", 0.375, 0.875, 0.1276], ["Ge", 0.625, 0.125, 0.1276], ["Ge", 0.875, 0.375, 0.1276], ["Ge", 0.625, 0.625, 0.1276], ["Ge", 0.875, 0.875, 0.1276], ["Ge", 0.9951, 0.9998, 0.086], ["Ge", 0.2551, 0.2483, 0.0858], ["Ge", 0.9982, 0.4982, 0.086], ["Ge", 0.2532, 0.7499, 0.0865], ["Ge", 0.4987, 0.0024, 0.0826], ["Ge", 0.7493, 0.253, 0.0836], ["Ge", 0.4995, 0.5007, 0.0825], ["Ge", 0.7467, 0.7549, 0.0847], ["Ge", 0.1216, 0.3674, 0.0462], ["Ge", 0.3845, 0.1394, 0.0388], ["Ge", 0.1311, 0.8789, 0.0471], ["Ge", 0.373, 0.6335, 0.0409], ["Ge", 0.6339, 0.3838, 0.0379], ["Ge", 0.8643, 0.1155, 0.0423], ["Ge", 0.6246, 0.879, 0.0388], ["Ge", 0.8731, 0.6251, 0.045], ["Ge", 0.0124, 0.2236, 0.0067], ["Ge", 0.2292, 0.0259, 0.0068], ["Ge", 0.9909, 0.7658, 0.009], ["Ge", 0.2453, 0.4932, 0.0067], ["Ge", 0.5376, 0.2416, 0.9937], ["Ge", 0.7335, 0.012, 0.9931], ["Ge", 0.5141, 0.7394, 0.9966], ["Ge", 0.7352, 0.5408, 0.9963], ["Ti", 0.246, 0.2069, 0.8796], ["Si", 0.3466, 0.5708, 0.8708], ["O", 0.6985, 0.2762, 0.4779], ["O", 0.1276, 0.0176, 0.6525], ["O", 0.6201, 0.6353, 0.9799], ["O", 0.8191, 0.7265, 0.9103], ["O", 0.1154, 0.902, 0.5825], ["Si", 0.3251, 0.8419, 0.9382], ["O", 0.4173, 0.9853, 0.5466], ["O", 0.2662, 0.1998, 0.6289], ["O", 0.5155, 0.0082, 0.473], ["O", 0.4116, 0.5798, 0.7435], ["Ti", 0.6969, 0.6667, 0.5119], ["O", 0.9377, 0.283, 0.9649], ["O", 0.7406, 0.7854, 0.7096], ["Si", 0.5502, 0.5547, 0.7489], ["Si", 0.8428, 0.5855, 0.9085], ["O", 0.7137, 0.3097, 0.6838], ["O", 0.3038, 0.8836, 0.8923], ["Ti", 0.9127, 0.2844, 0.7955], ["Ti", 0.654, 0.2731, 0.532], ["Si", 0.2603, 0.0673, 0.6434], ["O", 0.0186, 0.6719, 0.7699], ["O", 0.4804, 0.31, 0.681], ["O", 0.3883, 0.3877, 0.6104], ["Si", 0.4187, 0.6492, 0.5439], ["Si", 0.3134, 0.503, 0.4757], ["O", 0.8686, 0.923, 0.5833], ["O", 0.575, 0.4617, 0.7851], ["O", 0.4156, 0.5088, 0.9085], ["O", 0.9535, 0.3724, 0.5298], ["Si", 0.4405, 0.0614, 0.8266], ["Si", 0.748, 0.2408, 0.7241], ["Si", 0.0956, 0.0508, 0.4923], ["O", 0.2692, 0.8456, 0.8112], ["O", 0.7807, 0.5228, 0.5061], ["O", 0.1487, 0.1437, 0.4586], ["O", 0.891, 0.1271, 0.806], ["Ti", 0.0325, 0.055, 0.7976], ["O", 0.9912, 0.8986, 0.8048], ["Si", 0.7647, 0.8262, 0.5918], ["O", 0.1942, 0.2753, 0.699], ["O", 0.3371, 0.5516, 0.5201], ["O", 0.3607, 0.5026, 0.8294], ["O", 0.2521, 0.4288, 0.7642], ["Si", 0.0539, 0.0477, 0.8937], ["Ti", 0.1203, 0.6317, 0.9307], ["O", 0.6498, 0.9085, 0.7706], ["O", 0.3343, 0.7618, 0.5538], ["O", 0.0252, 0.9442, 0.4711], ["O", 0.3553, 0.8837, 0.7366], ["O", 0.8182, 0.5237, 0.9521], ["O", 0.1492, 0.986, 0.7555], ["Ti", 0.631, 0.0624, 0.759], ["Si", 0.4601, 0.0747, 0.5125], ["O", 0.4578, 0.8008, 0.9515], ["O", 0.8673, 0.2998, 0.7434], ["Ti", 0.336, 0.3262, 0.6578], ["O", 0.1896, 0.6235, 0.7245], ["O", 0.0033, 0.5417, 0.4749], ["O", 0.782, 0.2237, 0.5589], ["O", 0.3657, 0.8413, 0.4426], ["Si", 0.9021, 0.4573, 0.4962], ["O", 0.9948, 0.1266, 0.5152], ["O", 0.7606, 0.7303, 0.5545], ["O", 0.5183, 0.3112, 0.9459], ["O", 0.4704, 0.5865, 0.5838], ["O", 0.9387, 0.1259, 0.9046], ["O", 0.7535, 0.0985, 0.7235], ["O", 0.3222, 0.0536, 0.6866], ["O", 0.6369, 0.8824, 0.5949], ["O", 0.1412, 0.5233, 0.9677], ["O", 0.4131, 0.2954, 0.8012], ["O", 0.0428, 0.3242, 0.896], ["Ti", 0.0785, 0.4438, 0.8626], ["Si", 0.9498, 0.7974, 0.7733], ["Si", 0.4231, 0.9637, 0.7021], ["O", 0.9993, 0.1309, 0.7111], ["Ti", 0.0441, 0.9905, 0.701], ["O", 0.3412, 0.0535, 0.7915], ["O", 0.4399, 0.4664, 0.456], ["O", 0.7762, 0.3364, 0.8224], ["O", 0.6301, 0.125, 0.9803], ["Si", 0.3086, 0.3886, 0.8063], ["O", 0.2106, 0.3372, 0.8395], ["O", 0.5947, 0.3514, 0.8609], ["O", 0.0333, 0.4546, 0.7288], ["O", 0.1137, 0.1171, 0.989], ["O", 0.0983, 0.0747, 0.8473], ["O", 0.5351, 0.1007, 0.6223], ["O", 0.2028, 0.5668, 0.8814], ["Si", 0.701, 0.7826, 0.7562], ["Ti", 0.5031, 0.9639, 0.6131], ["O", 0.2017, 0.9942, 0.5174], ["O", 0.9942, 0.1425, 0.5969], ["O", 0.3611, 0.4217, 0.9814], ["O", 0.9419, 0.9238, 0.66], ["O", 0.5118, 0.051, 0.7264], ["O", 0.3171, 0.9727, 0.6115], ["O", 0.7595, 0.7665, 0.4735], ["Si", 0.0491, 0.5971, 0.7285], ["O", 0.3033, 0.4663, 0.6841], ["Si", 0.7324, 0.3818, 0.8664], ["O", 0.0082, 0.7265, 0.9567], ["O", 0.2877, 0.9509, 0.9658], ["O", 0.2424, 0.7264, 0.9442], ["Si", 0.4024, 0.3902, 0.9358], ["O", 0.6252, 0.6173, 0.4379], ["O", 0.9848, 0.5628, 0.8972], ["O", 0.2408, 0.3769, 0.4724], ["O", 0.0123, 0.9171, 0.9063], ["O", 0.603, 0.4989, 0.7081], ["O", 0.9905, 0.4212, 0.8221], ["O", 0.536, 0.6788, 0.5169], ["O", 0.9694, 0.6542, 0.6927], ["O", 0.3683, 0.1758, 0.4962], ["O", 0.5623, 0.1202, 0.8114], ["Si", 0.5067, 0.4518, 0.5951], ["O", 0.3019, 0.3095, 0.9155], ["Ti", 0.5739, 0.3157, 0.8056], ["Ti", 0.9384, 0.2202, 0.554], ["O", 0.7669, 0.9642, 0.9433], ["Ti", 0.2661, 0.9095, 0.5604], ["O", 0.4817, 0.8951, 0.6658], ["O", 0.5681, 0.1453, 0.5324], ["O", 0.3752, 0.1332, 0.8631], ["O", 0.8162, 0.76, 0.7838], ["O", 0.466, 0.9256, 0.8409], ["Ti", 0.0697, 0.2913, 0.7254], ["Si", 0.2902, 0.5232, 0.7276], ["O", 0.8843, 0.3857, 0.4487], ["Si", 0.3578, 0.8362, 0.85], ["O", 0.3934, 0.702, 0.8615], ["O", 0.5701, 0.3911, 0.556], ["O", 0.8081, 0.7515, 0.6309], ["Ti", 0.8836, 0.8562, 0.9347], ["O", 0.6027, 0.4481, 0.6314], ["O", 0.1706, 0.1062, 0.9136], ["O", 0.8882, 0.8722, 0.9925], ["O", 0.9583, 0.8644, 0.7296], ["O", 0.0688, 0.227, 0.7789], ["O", 0.2432, 0.6078, 0.4508], ["O", 0.6453, 0.2504, 0.7584], ["Si", 0.277, 0.938, 0.7726], ["Ti", 0.8725, 0.7787, 0.6795], ["O", 0.6087, 0.6774, 0.762], ["Si", 0.5974, 0.3916, 0.6759], ["O", 0.804, 0.3109, 0.9012], ["Ti", 0.9997, 0.9808, 0.608], ["Si", 0.9276, 0.2619, 0.9172], ["O", 0.7624, 0.52, 0.8752]]}, "definitions": "The barrier for holes is the channel's valence edge less the insulator's, and that for electrons is the insulator's conduction edge less the channel's. By our own rule, the glass's valence edge passes over one filled level for every 20 anions, which in oxides usually puts it 0.2 to 0.7 eV under the highest, and with nitrogen can put it further. Its conduction edge passes over up to as many empty levels that are spread over fewer than ten atoms.", "run_times": ["r²SCAN and HSE06 on the channel's crystal in our DFT code (8 atoms): 44 s on 16 vCPUs (Intel Xeon).", "melt, quench and vibrations of the glass with PET-MAD, 6 runs (111 atoms): 844 to 1,694 s each on 4 vCPUs (AMD EPYC, Intel Xeon).", "r²SCAN relaxation of the glass in our DFT code, 6 runs (111 atoms): 128 to 650 s each on 16 vCPUs (AMD EPYC).", "levels of the glass in our DFT code, once with HSE06 and twice with dielectric-dependent PBE0, 6 runs (111 atoms): 292 to 588 s each on 16 vCPUs (AMD EPYC, Intel Xeon).", "melt and quench of the insulator on the channel with PET-MAD, 10 runs (239 atoms): 868 to 1,263 s each on 16 vCPUs (AMD EPYC).", "r²SCAN relaxation of the stack in our DFT code, 10 runs (239 atoms): 219 to 522 s each on 16 vCPUs (AMD EPYC, Intel Xeon)."]}